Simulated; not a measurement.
{"formula": "Sc3Co2Pt", "space_group": "P4/mmm", "property": "magnetocrystalline anisotropy and orbital moments", "method": {"name": "r²SCAN with spin–orbit coupling, in the projected form, by second variation, summed by tetrahedra", "program": "dft", "known_error": "On 20 ferromagnetic metals in our tests, given their measured structures and orders, it had the measured easy direction for 16 and the anisotropy constant within a factor of two for 10, but another order can reverse its sign. r²SCAN has no unique form for spins that can tilt. On 60 random magnets with small cells, in the DFT code but with smearing, older PAW data and coarser k-meshes, the spin–orbit part in its multicollinear form, which we trust less, differed from the projected form's by a median of 21%, and had the other sign for 6. In the projected form, second variation came within 10% of self-consistent runs for 56 of the 58 of those that had both."}, "notes": ["With so heavy an element, second variation can be a third off a self-consistent result.", "The anisotropy is for 0 K, and includes the dipolar energy. We haven't tested the orbital moments against measurements.", "An element's sites are numbered as they come in the structure.", "The remaining notes are on the crystal's structure and ground state.", "r²SCAN puts the magnetic metals Cr, Fe and Co too low in energy beside many of their compounds, so one that has been made can seem unstable, most of all where that element is among its competing phases.", "r²SCAN can give a metal moments that are too large, or that the real one lacks, and can choose the wrong order."], "caution": "Some of these results are doubtful; see the notes after them.", "structure": {"cell": {"a": 3.201, "c": 9.543}, "sites": [["Sc", "1a", 0, 0, 0], ["Sc", "2g", 0, 0, 0.3236], ["Co", "2h", 0.5, 0.5, 0.1668], ["Pt", "1d", 0.5, 0.5, 0.5]], "relaxed_in": "r²SCAN", "starting_structure": "a calculated one from the Alexandria database"}, "values": {"anisotropy_constant_MJ_per_m3": -0.1, "anisotropy_energy_meV_per_magnetic_atom": -0.032, "easy_plane_at_right_angles_to": "c", "direction_is_clear_of_the_k_point_error": false, "spin_magnetisation_T": 0.1, "orbital_moments_μB": {"spins along c": {"Sc1": -0.009, "Sc2": -0.006, "Co": 0.044, "Pt": 0.001}, "spins along [110]": {"Sc1": -0.008, "Sc2": -0.008, "Co": 0.046, "Pt": 0.02}}}, "ground_state": {"method": "r²SCAN", "program": "dft", "energy_above_hull_meV_per_atom": 13, "magnetic_order": "ferromagnetic"}, "notes_on_the_results": {"notes": ["Spin–orbit coupling is added to the collinear state by second variation. In r²SCAN the spin moments within atomic spheres are Sc1 −0.36, Sc2 −0.23, Co 1.31 μB. The magnetic atoms are taken to be those of Co.", "The spins come out lying in the plane at right angles to c. Along c they cost 0.0319 meV per magnetic atom more, so K = −0.104 MJ/m³, to within about 0.058 from the k-points and how they are summed. K is too near its error, so which direction is easier isn't settled.", "In meV per magnetic atom, the energy along [110] less that along c is made of −0.063 from spin–orbit coupling in second variation with smearing, +0.033 from removing the smearing and −0.002 from the dipolar fields between the atoms (without a sample's shape). Half the change in each element's spin–orbit energy is Sc +0.012, Co −0.024, Pt −0.054. That splits what two elements cause together equally between them, and would add up to the first part if second order were exact. The shares leave out what removing the smearing adds, so they are at best a rough guide to which element causes the anisotropy.", "Orbital moments are means over a site's atoms, projected on orthogonalised (Löwdin) atomic orbitals, in second variation, and positive where parallel to the atom's spin.", "The anisotropy field 2|K|/M would be 2.62 T, but no field, magnetic hardness or energy product is given as a value, since K's sign isn't settled.", "The dipolar part is summed over the spin density of the run without spin–orbit coupling. It leaves out each atom's field on itself, taking an atom to be all the points that lie nearest to it. With touching spheres as the atoms, it would be −0.0015 meV per magnetic atom, in place of −0.0018.", "In its projected form, r²SCAN sees the spin density only along the direction that is being tested, so a tilt of the spins away from that direction has no exchange field.", "The finest k-mesh has 11,664 points. The directions' energies are summed on it by tetrahedra, which have no smearing but converge more slowly with the k-mesh. The density, the spin and orbital moments and the elements' shares have a Gaussian smearing of 0.1 eV. The PAW data and the cutoff, of 627 eV, are the defaults of the DFT code."]}, "run_times": {"this_property": ["r²SCAN single point (6 atoms, 432 k-points, spin-polarised): 36 s on 4 vCPUs (Intel Xeon).", "NumPy and SciPy, dipolar sum over the spin density: 6 s on 4 vCPUs (Intel Xeon).", "r²SCAN single point with force-theorem magnetic anisotropy, continued from the converged state, 2 runs (6 atoms, 432 k-points, spin-polarised): 4.3 min (3,456-point k-mesh for the non-self-consistent bands) and 8.1 min (11,664-point k-mesh for the non-self-consistent bands) on 4 vCPUs (Intel Xeon).", "Together these used 53 vCPU-minutes."]}}